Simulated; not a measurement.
{"formula": "Na2In2GeS6", "space_group": "Cc", "property": "relaxed structure and ground state", "method": {"name": "r²SCAN+D3", "program": "dft", "in_general": "The crystal is relaxed with density functional theory in a plane-wave PAW code, using r²SCAN+D3, with spin. That is r²SCAN, a meta-GGA functional, with the D3(BJ) correction for dispersion forces. DFT starts from a learned potential's guess (PET-MAD or PET-OMat) where that lies near the starting structure, and from the starting structure too where the guess goes far. A few collinear magnetic orders are tried wherever a moment survives, and the relaxation keeps the starting symmetry unless such an order lowers it. All this is at 0 K, for perfectly ordered crystals, without zero-point energy, spin–orbit coupling or a Hubbard U. D3 adds an attraction between pairs of atoms, whose strength goes by their elements and their numbers of neighbours. It is used with Becke–Johnson damping and without its three-body term. D4 has one, but its pair terms differ too, since they depend on charges and have other fitted numbers. In the binding between layers, chains or molecules, that difference outweighed the triples in about half of 38 crystals that we compared. For some elements the pairs' strength can change abruptly with the number of neighbours, which put steps of up to 75 meV per atom in the energies of their measured crystals as we scaled the cells. Such steps turned up with Cr, Mn, Fe, Co, Ni, Ge, Mo, Tc, Ru, Pd, In, Sn, W, Re, Tl and Pb, though seldom with some of them."}, "notes": ["The dispersion term of r²SCAN+D3 can change abruptly with an atom's number of neighbours. As we scaled measured crystals' cells, this put steps of up to 5 meV per atom in the energies of some with Ge, and of up to 5 meV per atom in the energies of some with In. We didn't check this crystal or its elements' references for such a step. One could make its cell and energy wrong."], "structure": {"cell": {"a": 12.158, "b": 7.755, "c": 12.29, "beta": 109.09}, "sites": [["Na", "4a", 0, 0.0756, 0], ["Na", "4a", 0.2202, 0.3019, 0.6681], ["In", "4a", 0.0397, 0.4183, 0.3131], ["In", "4a", 0.3544, 0.065, 0.0073], ["Ge", "4a", 0.2927, 0.2243, 0.2537], ["S", "4a", 0.0201, 0.2756, 0.4832], ["S", "4a", 0.2157, 0.0022, 0.8098], ["S", "4a", 0.2173, 0.2525, 0.0655], ["S", "4a", 0.2509, 0.4562, 0.3396], ["S", "4a", 0.4169, 0.1968, 0.626], ["S", "4a", 0.4843, 0.2297, 0.3021]], "relaxed_in": "r²SCAN+D3", "starting_structure": "a measured one from the Crystallography Open Database", "before_relaxation": {"space_group": "Cc", "cell": {"a": 12.165, "b": 7.821, "c": 12.236, "beta": 108.66}, "sites": [["Na", "4a", 0, 0.0716, 0], ["Na", "4a", 0.2191, 0.316, 0.6571], ["In", "4a", 0.0347, 0.4207, 0.3075], ["In", "4a", 0.3517, 0.0651, 0.0025], ["Ge", "4a", 0.2895, 0.2224, 0.2519], ["S", "4a", 0.0154, 0.2778, 0.4767], ["S", "4a", 0.2127, 0.0024, 0.807], ["S", "4a", 0.2176, 0.2513, 0.0634], ["S", "4a", 0.2451, 0.4546, 0.3344], ["S", "4a", 0.4148, 0.1922, 0.6213], ["S", "4a", 0.4804, 0.2276, 0.3013]]}}, "values": {"volume_Å3_per_atom": 24.89, "density_g_per_cm3": 3.28, "formation_energy_eV_per_atom": -0.93, "band_gap_eV": 2.75, "least_direct_gap_eV": 2.75, "magnetic_order": "none"}, "measured": ["Measured at an unlisted temperature: a = 12.165 Å, b = 7.821 Å, c = 12.236 Å and β = 108.66° (Yohannan and Vidyasagar, Journal of Solid State Chemistry, 2016; COD 1561503). The relaxed volume is 0.7% smaller. In the measured cell, the relaxed fractional coordinates put every atom within 0.15 Å of its measured place."], "notes_on_the_results": {"notes": ["Relaxed Na₂In₂GeS₆: space group Cc, 22 atoms in the primitive cell, 24.89 Å³ per atom, 3.28 g/cm³", "Neighbours: Na1 has 5 S at 2.75 to 3.04 Å [distorted NaS₅ trigonal bipyramid]. Na2 has 4 S at 2.73 to 2.92 Å [NaS₄, with angles of 94 to 123°]. In1 and In2 have 4 S at 2.44 to 2.51 Å [InS₄ tetrahedron, angles 95 to 117°]. Ge has 4 S (2 at 2.20, 1 at 2.21 and 1 at 2.23 Å) [GeS₄ tetrahedron, angles 104 to 117°]. S1 and S5 have 2 In at 2.44 to 2.47 Å (101 to 103° apart) and 2 Na at 2.73 to 2.75 Å. S2, S3 and S6 have 1 Ge at 2.20 to 2.21 Å, 1 In at 2.49 to 2.51 Å (Ge–S–In 99 to 104°) and 1 Na at 2.82 to 2.92 Å. S4 has 1 Ge at 2.23 Å, 1 In at 2.50 Å and 2 Na at 2.75 and 3.04 Å. The shortest In–Ge distance is 3.57 Å, Na–Ge 3.60 Å, In–In 3.78 Å and Na–In 3.91 Å.", "DFT ends in this structure both from the starting structure and from a learned potential's guess.", "Formation energy: −0.930 eV per atom, from bcc Na (space group Im-3m), fcc In (space group Fm-3m, not its usual form), Ge (space group Fd-3m) and orthorhombic S₈ (space group Fddd).", "Magnetism: no moments survive from a start with parallel spins.", "Band gap (r²SCAN+D3): 2.75 eV, direct, at Γ."]}, "run_times": {"this_calculation": ["The learned potential PET-MAD, first guess at the structure, which DFT may not use (22 atoms): 15 s on 4 vCPUs (AMD EPYC).", "r²SCAN+D3 single point, 3 runs (22 atoms): from 15 s (75 k-points) to 20 s (24 k-points, spin-polarised) on 16 vCPUs, summing to 52 s.", "r²SCAN+D3 relaxation, 2 runs (22 atoms): 8 s (15 k-points, 5 steps) and 51 s (24 k-points, 7 steps) on 16 vCPUs (AMD EPYC).", "r²SCAN+D3 single point with band energies (22 atoms, 24 k-points, bands at 54 k-points): 13 s on 16 vCPUs (AMD EPYC).", "r²SCAN+D3 single point with band energies (22 atoms, 24 k-points, bands at 5 k-points): 23 s on 4 vCPUs (AMD EPYC).", "s-dftd3, D3 dispersion energies at several volumes (22 atoms): 1 s on 4 vCPUs (AMD EPYC).", "Together these used 36 vCPU-minutes."]}}